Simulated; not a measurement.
{"material": "A free film of monoclinic (P2₁/c) Hf0.5Zr0.5O2 with (001) faces, 6 layers of cations thick, at its crystal's own lattice, with 1 × (O added as a peroxide) on each face of the cell", "series": ["A free film of monoclinic (P2₁/c) Hf0.5Zr0.5O2 with (001) faces, 6 layers of cations thick, at its crystal's own lattice, with both faces ended alike. What changes is the ending.", "A free film of a compound in the phase monoclinic (P2₁/c) with (001) faces, 6 layers of cations thick, at its crystal's own lattice, with 1 × (O added as a peroxide) on each face of the cell. What changes is the compound.", "A free film of monoclinic (P2₁/c) Hf0.5Zr0.5O2 with (001) faces, 6 layers of cations thick, at its crystal's own lattice, with n × (O added as a peroxide) on each face of the cell. What changes is the number n.", "A free film of Hf0.5Zr0.5O2 with faces that come from the fluorite cube's {100}, 6 layers of cations thick, at its crystal's own lattice, with 1 × (O added as a peroxide) on each face of the cell. What changes is the phase and its face."], "method": "Plane-wave PAW DFT in VASP 6.6.1, with static nuclei and a 600 eV cutoff, on a neutral periodic film of Hf6Zr6O26 with 14 Å of vacuum and a dipole correction. It was cut from the crystal's r²SCAN+rVV10 structure (indexed on a cell of 5.109, 5.208 and 5.269 Å at 90.0°, 99.2° and 90.0°), with a face of 5.109 × 5.208 Å at 90.0°. Hf and Zr fill alternate planes, which cross the film. Energies are on a 2×2 k-mesh that is shifted off Γ. Levels are on a 2×2 one with Γ, which can miss a band's edge, and so are HSE06's energies, as differences from r²SCAN+rVV10's. One-shot HSE06 is HSE06's energy and levels on r²SCAN+rVV10's orbitals, without self-consistency. There is no vibrational energy, substrate or electrode. The learned potential PET-MAD, with an electrostatic term of ours, relaxed 738 arrangements of a face on 1 cut of the crystal, with the inside held, and then 43 whole films. It also relaxed 1 start made from the forms that like films take at another thickness or strain, in a smaller cell or in a like compound, or from its own with Hf and Zr exchanged. With steps from PET-MAD, r²SCAN+rVV10 relaxed 3 structures, and this is the lowest that keeps the phase. The others ended +0.03 and +0.07 eV from it. No larger cell was searched, and no other phase unless this film or a like one fell into it. Every atom was free, with no symmetry. The other functionals' values are single points on that structure and on its crystal's. By our own marks, a film keeps its phase if at most a twentieth of its middle layers' bonds break, as few are new, and as vectors they lie within 0.42 Å of the crystal's on average. A bond that moves by over 1.2 Å counts as broken.", "known_errors": ["We have no measured energy for this sort of ending.", "The crystals' ionisation energies in HSE06, one-shot or self-consistent, against 9 from photoemission on oxides and GaN: 7% off on average (our mark is 10%), and 3 are too large in size; the changes between them are 71% off (mark 50%), and 24 of 27 go the right way. This missed our marks.", "A search with twice the effort, from another seed, found a lower form, by over 0.02 J/m², in 3 of 34 films with an ending or moved ions that keep their phase. The largest gain was 0.09 J/m², or 8% of their mean surface energy.", "The records give the forms so found, but a film with no such start may have missed as much.", "In PBEsol, Quantum ESPRESSO's energies for each area differ from VASP's by 1.1% on average, in 82 of our bare films.", "On average over the 306 of our bare Hf0.5Zr0.5O2 films that had both, one-shot HSE06 differs from self-consistent HSE06 by 0.2% in the energy for each area, +0.05 eV (+0.6%) in the ionisation energy and +0.13 eV (+2.4%) in the gap."], "thickness_at_the_crystal's_density_nm": 1.56, "r²SCAN+rVV10_phase": "Of the 42 bonds that its middle has as cut, it has broken 0, and it has made 0 new. As vectors they lie 0.11 Å from the crystal's. The coordination there is 6.6. So it keeps its phase.", "energies": {"about": "The film's energy over that of its crystal and the gases, for the area of its two faces, so it's their mean. The cell takes up 1 O2, as free molecules at 0 K.", "surface_energy_J_per_m2": {"r²SCAN+rVV10": 1.912, "r²SCAN": 1.728, "PBEsol": 1.586, "LDA": 1.674, "one-shot HSE06": 1.696, "HSE06": 1.688, "spread_as_percent_of_the_main_value": 17}, "the_compound's_usual_phase": "monoclinic (P2₁/c)", "the_film's_energy_over_that_phase's_crystal_and_the_gases_meV_per_cation": {"r²SCAN+rVV10": 529.5, "r²SCAN": 478.7, "PBEsol": 438.9, "LDA": 463.6, "one-shot HSE06": 469.4, "HSE06": 467.3}, "its_own_crystal's_part_of_that_meV_per_cation": {"r²SCAN+rVV10": 0.4, "r²SCAN": 0.3, "PBEsol": 0.1, "LDA": 0.3, "one-shot HSE06": 0.1, "HSE06": 0.1}, "coverage": "3.76 × (O added as a peroxide) per nm²", "energy_of_the_change_from_the_bare_film_eV": {"for": "each (O added as a peroxide)", "r²SCAN+rVV10": -0.021, "r²SCAN": 0.098, "PBEsol": -0.056, "LDA": -0.385, "one-shot HSE06": 0.253, "HSE06": 0.245, "methods_agree_on_the_sign": "no"}}, "r²SCAN+rVV10_stress": {"about": "The film's stress beyond its crystal's, as the mean of its two faces. It's positive where a face would shrink, and x is along the cell's first axis.", "surface_stress_N_per_m": {"xx": 2.12, "yy": 3.94, "xy": 3.12}}, "levels_eV": {"the_top's_vacuum_over_the_bottom's": {"r²SCAN+rVV10": 0.33, "r²SCAN": 0.33, "PBEsol": 0.32, "LDA": 0.31, "HSE06": 0.34}, "about_the_edges": "Against the vacuum beside each face. The film's own edges are its last filled and first empty levels, wherever in the film they lie. The crystal's edges are those of the bulk, placed by the mean potential at the middle layers' cations, so they leave out surface states and confinement.", "the_film's_own_edges": {"r²SCAN+rVV10": {"top": {"ionisation_energy": 7.12, "electron_affinity": 3.51}, "bottom": {"ionisation_energy": 6.78, "electron_affinity": 3.17}, "gap": 3.61}, "one-shot HSE06": {"top": {"ionisation_energy": 8.01, "electron_affinity": 2.94}, "bottom": {"ionisation_energy": 7.67, "electron_affinity": 2.6}, "gap": 5.07}, "HSE06": {"top": {"ionisation_energy": 8.0, "electron_affinity": 3.04}, "bottom": {"ionisation_energy": 7.66, "electron_affinity": 2.7}, "gap": 4.96}}, "the_crystal's_edges": {"r²SCAN+rVV10": {"top": {"ionisation_energy": 7.88, "electron_affinity": 3.56}, "bottom": {"ionisation_energy": 7.54, "electron_affinity": 3.22}, "gap": 4.32}, "one-shot HSE06": {"top": {"ionisation_energy": 8.61, "electron_affinity": 3.1}, "bottom": {"ionisation_energy": 8.27, "electron_affinity": 2.77}, "gap": 5.51}, "HSE06": {"top": {"ionisation_energy": 8.61, "electron_affinity": 3.2}, "bottom": {"ionisation_energy": 8.27, "electron_affinity": 2.86}, "gap": 5.41}}, "change_in_the_crystal's_ionisation_energy_from_the_bare_film_as_the_faces'_mean": {"r²SCAN+rVV10": 0.03, "one-shot HSE06": 0.03, "HSE06": 0.06, "methods_agree_on_the_sign": "too close to tell"}, "a_triplet's_energy_over_this_state_in_r²SCAN+rVV10": "about 3.1. "}, "r²SCAN+rVV10_structure": {"about": "Coordinations are Hoppe's effective ones, with their weighted bond lengths. An anion's charge is Bader's, with its hydrogens'. A face's anions are those down to 1.2 Å under its outer layer of cations.", "space_group_within_0.05_A": "P1", "its_cut_leaves_two_like_faces": true, "the_crystal": {"coordination": 6.7, "bond_A": 2.134, "bader_charge_e": 2.66, "anions": ["4 O on 3 cations at 2.09 Å, -1.31 e", "4 O on 4 cations at 2.20 Å, -1.36 e"]}, "layers_of_cations_from_the_top": {"coordination": [5.9, 6.6, 6.7, 6.6, 6.4, 5.9], "bond_A": [2.099, 2.135, 2.133, 2.131, 2.129, 2.113], "bader_charge_e": [2.61, 2.66, 2.66, 2.66, 2.66, 2.62]}, "spacings_between_them_A": [2.625, 2.625, 2.627, 2.635, 2.624], "their_changes_from_the_crystal's_percent": [0.9, 0.9, 1.0, 1.3, 0.9], "each_face's_anions_and_any_foreign_ones_inside": {"top": ["1 O on 2 cations at 1.97 Å, -1.20 e", "1 O on 3 cations at 2.10 Å, -1.29 e", "1 O on 4 cations at 2.22 Å, -1.36 e", "2 O of a peroxide on 2 cations at 2.20 Å, -0.70 e"], "bottom": ["1 O on 2 cations at 2.03 Å, -1.25 e", "1 O on 3 cations at 2.05 Å, -1.27 e", "1 O on 4 cations at 2.24 Å, -1.36 e", "2 O of a peroxide on 2 cations at 2.21 Å, -0.68 e"]}, "cell_A": [[5.109, 0.0, 0.0], [0.0, 5.208, 0.0], [0.0, 0.0, 29.3]], "fractional_positions": {"O": "0.3921 0.6449 0.7616; 0.1765 0.1142 0.7541; 0.8995 0.1924 0.7521; 0.8440 0.6976 0.7072; 0.4767 0.2454 0.6844; 0.3724 0.7547 0.6742; 0.0106 0.3173 0.6549; 0.9239 0.8238 0.6167; 0.5551 0.2605 0.5945; 0.4627 0.7468 0.5857; 0.0998 0.1820 0.5648; 0.0082 0.6780 0.5270; 0.6389 0.2433 0.5051; 0.5473 0.7552 0.4957; 0.1824 0.3196 0.4756; 0.0939 0.8217 0.4365; 0.7194 0.2612 0.4159; 0.6321 0.7512 0.4049; 0.2603 0.1908 0.3874; 0.1775 0.6831 0.3451; 0.7887 0.2455 0.3275; 0.7208 0.7578 0.3126; 0.3173 0.2844 0.3009; 0.2761 0.7918 0.2534; 0.9102 0.1811 0.2384; 0.7056 0.3876 0.2384", "Zr": "0.5650 0.9307 0.7314; 0.6868 0.5420 0.6425; 0.7720 0.9584 0.5527; 0.8578 0.5439 0.4627; 0.9431 0.9612 0.3719; 0.0320 0.5294 0.2806", "Hf": "0.1626 0.4572 0.7182; 0.2511 0.0466 0.6279; 0.3378 0.4592 0.5384; 0.4207 0.0453 0.4491; 0.5007 0.4594 0.3601; 0.5621 0.0430 0.2721"}}, "run_times": ["a search of the faces with the learned potential PET-MAD, 5 runs (36 to 38 atoms): 208 to 323 s each on 16 vCPUs (AMD EPYC, Intel Xeon).", "relaxations with the learned potential PET-MAD, 3 runs (36 to 38 atoms): 25 to 45 s each on 8 vCPUs (AMD EPYC, Intel Xeon).", "a film's PBEsol single point in Quantum ESPRESSO (36 atoms): 506 s on 16 vCPUs (AMD EPYC).", "a crystal's PBEsol single point in Quantum ESPRESSO (12 atoms): 38 s on 8 vCPUs (AMD EPYC)."]}